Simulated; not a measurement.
{"formula": "Fe3Co", "space_group": "Fm-3m", "property": "dilute substitutional solute", "of": {"solute": "Si"}, "method": {"name": "r²SCAN supercell, relaxed in a fixed cell and corrected for its strain", "program": "dft", "known_error": "In pure non-magnetic metals, plain r²SCAN missed 22 measured heats of solution by 0.13 eV on average and up to 0.5, 32 changes of volume by 0.6 Å³ and up to 3.8, with transition metals' the worst, and 18 bindings with a vacancy by 0.07 eV and up to 0.2, and all three heats at saturation were 0.3 to 0.7 eV too high; no compound was checked; no magnet was checked in this functional."}, "notes": ["One atom of Si took the place of one of Co or Fe in a ferromagnetic supercell of 64 atoms that repeats every 9.8 Å, and the atoms were relaxed in the fixed cell. Each of three unlike sites was calculated.", "No site between the atoms was calculated. Each relaxation kept its starting symmetry, so a lower form with less would have been missed. Zero-point motion and the entropy of vibrations are left out.", "An element's sites are numbered in the order in which the structure lists them.", "The remaining notes are on the crystal's structure and ground state.", "r²SCAN puts the magnetic metals Cr, Fe and Co too low in energy beside many of their compounds, so one that has been made can seem unstable, most of all where that element is among its competing phases.", "r²SCAN can give a metal moments that are too large, or that the real one lacks, and can choose the wrong order."], "caution": "The crystal's structure or ground state is in some doubt; see the notes after the results.", "structure": {"cell": {"a": 5.676}, "sites": [["Fe", "4a", 0, 0, 0], ["Fe", "8c", 0.25, 0.25, 0.25], ["Co", "4b", 0.5, 0.5, 0.5]], "relaxed_in": "r²SCAN", "starting_structure": "an ordered model of a disordered alloy, made by putting other elements into a structure from the Materials Project or the Crystallography Open Database and relaxing it with the learned potential PET-OMat"}, "values": {"replaces": "Co", "heat_of_solution_from_its_element_eV": -0.93, "chemical_potential_of_the_replaced_atom_for_that_heat_from_its_element_eV": -0.46, "heat_of_solution_at_saturation_eV": -0.07, "change_of_volume_Å3_per_solute_atom": -0.4, "solute_moment_μB": -0.1}, "ground_state": {"method": "r²SCAN", "program": "dft", "energy_above_hull_meV_per_atom": 17, "magnetic_order": "ferromagnetic"}, "notes_on_the_results": {"notes": ["Its heat of solution on Co is −0.93 eV, counted from Si (space group Fd-3m), so dissolving it gives off heat. That is for the growth of the host that favours the solute most, with a chemical potential, counted from the element at 0 K, of −0.46 eV for Co, in equilibrium with solid Fe₄Co from Alexandria. It would be −0.58 eV on Fe1 and −0.56 eV on Fe2, in the growth that favours each. At saturation the heat on Co is −0.07 eV, with chemical potentials, counted from the elements at 0 K, of −0.86 eV for Si and −0.46 eV for Co, in equilibrium with solid Fe₅Co₂ from Alexandria and solid Fe₈Si from our own calculations. That heat depends on how stable solid Fe₅Co₂ and solid Fe₈Si really are, for which only a predicted structure was used. With little or no cost even then, it may dissolve far beyond the dilute limit, or form a compound that isn't listed.", "Relaxing moves the nearest atoms: 14 Fe by under 0.01 Å on average. By the cell's stress and the host's bulk modulus, each atom of Si would shrink the crystal by 0.4 Å³, or 4% of a mean atom's volume. The Si has a moment of 0.14 μB, against the host's. It changes the crystal's net moment by −2.78 μB.", "The remaining notes are on the crystal's structure and ground state.", "Another structure of this formula, one from the Materials Project in space group P4/mmm, lies 11 meV per atom below the crystal."]}, "run_times": {"this_property": ["Choice of a supercell: 3 s on 16 vCPUs (AMD EPYC).", "r²SCAN single point, 3 runs (4 atoms, 3,456 k-points, spin-polarised): 10 to 12 s each on 4 vCPUs, summing to 33 s.", "r²SCAN single point, 3 runs (64 atoms, 6×6×6 k-mesh, spin-polarised): 93 s to 3.4 min each on 16 vCPUs (AMD EPYC), summing to 6.6 min.", "r²SCAN relaxation in a fixed cell, 6 runs (64 atoms, 3×3×3 k-mesh, spin-polarised): from 35 s to 67 s (both of those: 4 steps) on 16 vCPUs (AMD EPYC), summing to 4.7 min.", "Together these used 3.1 vCPU-hours.", "Its runs, timed or not, include those on the perfect crystal, but not any shared ones behind its elements' energies and its competing phases."]}}